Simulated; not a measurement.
{"formula": "AuGeSi", "space_group": "Amm2", "property": "orbital make-up of the electronic states", "method": {"name": "r²SCAN, with Löwdin's projections of the states", "program": "our DFT code", "known_error": "In our tests on 61 crystals, our DFT code and VASP agreed within 0.05 eV on a centre and 1 point on a share nine times in ten, but another choice of orbitals often changes a share by 10 to 60% of itself, and typically moves a centre by 0.1 eV, or by 0.3 for an early metal's d and 0.7 for a metal's p."}, "notes": ["Our DFT code projects the states on free atoms' orbitals, made orthogonal by Löwdin's method, and our own script averages over energy, so counts and shares are approximate.", "A shell's centre is the mean energy of the middle 80% of its filled states, over all its element's atoms, and its marks are the means around their 10% and 90% points. Its count includes its share of the bonds, so a formally empty shell has one too.", "Energies are from the Fermi level, and states are counted down to −12 eV, or −17 for Ge 4s, Ge 4p and Si 3p. A shell may have gaps between its marks, so its centre is a mean and needn't be a level. Weight in a distant band can pull a mark far out, and the centre too.", "Densities of states are of both spins, and are converged to about 5%, except beside narrow peaks and in dips. Those at the Fermi level are averaged over about 0.1 eV, so beside a steep edge they take in its tail.", "The rest of the states lies in shells that aren't named, such as most elements' outer s, or in no orbital, as between the atoms. Most metals' empty p shells aren't projected on, so their neighbours' counts and shares take in part of that weight.", "These states are calculated without spin–orbit coupling, which would split Au 5d."], "structure": {"cell": {"a": 3.163, "b": 3.895, "c": 10.451}, "sites": [["Au", "2a", 0, 0, 0], ["Ge", "2b", 0.5, 0, 0.1932], ["Si", "2b", 0.5, 0, 0.8243]], "relaxed_in": "r²SCAN", "starting_structure": "a calculated one from the Alexandria database"}, "values": {"filled_shells": {"Au 5d": {"electrons_per_atom": 9.6, "centre_eV": -5.32, "lower_mark_eV": -7.1, "upper_mark_eV": -3.9}, "Ge 4s": {"electrons_per_atom": 1.4, "centre_eV": -9.3, "lower_mark_eV": -11.7, "upper_mark_eV": -4.1}, "Ge 4p": {"electrons_per_atom": 2.9, "centre_eV": -3.76, "lower_mark_eV": -8.3, "upper_mark_eV": -1.2}, "Si 3p": {"electrons_per_atom": 2.8, "centre_eV": -4.13, "lower_mark_eV": -8.8, "upper_mark_eV": -1.4}}, "states_at_the_fermi_level_per_eV_per_atom": 0.16, "mean_states_per_eV_per_atom_in_ranges_from_the_fermi_level": {"−1.5 to 0 eV": 0.22, "−0.3 to 0 eV": 0.15, "0 to 0.3 eV": 0.16, "0 to 1.5 eV": 0.28}, "shares_at_the_fermi_level_percent": {"Ge 4p": 36, "Si 3p": 25, "Ge 4s": 8, "Au 5d": 7, "the rest": 24}, "states_at_the_fermi_level_per_eV_per_atom_of_its_element": {"Au 5d": 0.032, "Ge 4s": 0.041, "Ge 4p": 0.17, "Si 3p": 0.12}}, "ground_state": {"method": "r²SCAN", "program": "our DFT code", "energy_above_hull_meV_per_atom": 84, "magnetic_order": "none"}, "notes_on_the_results": {"notes": ["Within 1.5 eV of the Fermi level the density of states, per eV and atom and averaged over about 0.1 eV, is highest (0.55) at +1.35 eV. Within 1.5 eV of the Fermi level it is lowest (0.13) at −0.40 eV."]}, "run_times": {"this_property": ["Our DFT code, r²SCAN single point with density of states (3 atoms, 1,100 k-points, 6,804-point k-mesh for the density of states): 50 s on 4 vCPUs (AMD EPYC)."]}}